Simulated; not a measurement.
{"formula": "K4LiCu3F12", "space_group": "Im-3m", "property": "orbital make-up of the electronic states", "method": {"name": "r²SCAN, with Löwdin's projections of the states", "program": "our DFT code", "known_error": "In our tests on 61 crystals, our DFT code and VASP agreed within 0.05 eV on a centre and 1 point on a share nine times in ten, but another choice of orbitals often changes a share by 10 to 60% of itself, and typically moves a centre by 0.1 eV, or by 0.3 for an early metal's d and 0.7 for a metal's p."}, "notes": ["Our DFT code projects the states on free atoms' orbitals, made orthogonal by Löwdin's method, and our own script averages over energy, so counts and shares are approximate.", "A shell's centre is the mean energy of the middle 80% of its filled states, over all its element's atoms, and its marks are the means around their 10% and 90% points. Its count includes its share of the bonds, so a formally empty shell has one too.", "What a shell has below the lowest energy that is counted, as in the 2s bands of N, O and F, is left out, so its count can be short.", "Energies are from the valence-band top, and states are counted down to −12 eV, or −17 for K 3p. A shell may have gaps between its marks, so its centre is a mean and needn't be a level. Weight in a distant band can pull a mark far out, and the centre too.", "The shares of the highest filled and the lowest empty state are means over any states that are degenerate with them. Those within 0.3 eV can differ, since a flatter band nearby can outweigh that state.", "The rest of the states lies in shells that aren't named, such as most elements' outer s, or in no orbital, as between the atoms. Most metals' empty p shells aren't projected on, so their neighbours' counts and shares take in part of that weight.", "The remaining notes are on the crystal's structure and ground state.", "r²SCAN can choose the wrong magnetic order, or give one to a crystal that really has none."], "caution": "The crystal's structure or ground state is in some doubt; see the notes after the results.", "values": {"filled_shells": {"K 3p": {"electrons_per_atom": 6.0, "centre_eV": -11.53, "lower_mark_eV": -11.6, "upper_mark_eV": -11.4}, "Cu 3d": {"electrons_per_atom": 9.0, "centre_eV": -3.07, "lower_mark_eV": -5.7, "upper_mark_eV": -1.2}, "F 2p": {"electrons_per_atom": 5.7, "centre_eV": -3.75, "lower_mark_eV": -5.8, "upper_mark_eV": -2.2}}, "shares_within_0.3_eV_of_the_valence_band_top_percent": {"Cu 3d": 73, "F 2p": 23, "the rest": 3}, "shares_within_0.3_eV_of_the_conduction_band_bottom_percent": {"Cu 3d": 66, "F 2p": 31, "the rest": 2}, "shares_of_the_highest_filled_state_percent": {"Cu 3d": 70, "F 2p": 27, "the rest": 3}, "shares_of_the_lowest_empty_state_percent": {"Cu 3d": 67, "F 2p": 30, "the rest": 3}}, "structure": {"cell": {"a": 7.984}, "sites": [["K", "8c", 0.25, 0.25, 0.25], ["Li", "2a", 0, 0, 0], ["Cu", "6b", 0, 0.5, 0.5], ["F", "12d", 0.25, 0, 0.5], ["F", "12e", 0.2629, 0, 0]], "relaxed_in": "r²SCAN", "starting_structure": "a calculated one from the Alexandria database"}, "ground_state": {"method": "r²SCAN", "program": "our DFT code", "energy_above_hull_meV_per_atom": 0, "magnetic_order": "antiferromagnetic", "kind_of_order_is_decided_in_this_method": false}, "notes_on_the_results": {"notes": ["The highest energy at which K 3p holds most of the states is −11.37 eV, and the next band begins 4.20 eV above that.", "The remaining notes are on the crystal's structure and ground state.", "The magnetic order is undecided, since the states that were compared may fill their orbitals differently.", "In its magnetic order, a distortion strains the crystal by up to 1.8% and shifts atoms by up to 0.06 Å, which is averaged out in the structure that is given.", "Without a U, the gap in r²SCAN of a compound with moments on an open d shell can be several times too narrow."]}, "run_times": {"this_property": ["Our DFT code, r²SCAN single point with density of states (40 atoms, 4×4×4 k-mesh, 7×7×7 k-mesh for the density of states, spin-polarised): 3.1 min on 16 vCPUs (Intel Xeon)."]}}